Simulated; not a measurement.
{"series": "A free film of monoclinic (P2₁/c) Hf0.5Zr0.5O2 with (-111) faces, 6 layers of cations thick, in a 2×1 cell, at its crystal's own lattice, bare, doped with 1 × (a dopant's neutral group) in the cell", "what_changes": "the dopant", "about": "These values are gathered from the members' own records, and the series may have further members that aren't given here. A pair of members is compared in the methods that have both. The methods disagree on it if two put it in opposite orders, each by more than any stated margin, and it's otherwise too close to tell if one is within that margin. Signs are counted likewise. A percentage is null where the mean size is within the margin. Agreement between methods doesn't show that they're right.", "quantities": [{"quantity": "the segregation energy from the middle to the top layer, in eV for each atom of the first-named dopant", "methods_and_checks": ["Single points, in VASP unless another code is named, on r²SCAN+rVV10 structures that the learned potential PET-MAD searched, at 0 K with static nuclei. One-shot HSE06 is HSE06's energy and levels on r²SCAN+rVV10's orbitals, without self-consistency. Each member is in the lowest form that was found to keep its phase and its dopants' depth, and their sites in those needn't be alike. r²SCAN+rVV10's segregation energies, against 4 estimated from annealed surfaces (Y in ZrO2 and Al2O3, Ca in MgO and Mg in Al2O3): 143% off on average (our mark is 50%), and 3 are too large in size; 4 of 4 have the right sign. This missed our marks. Their trends across dopants, and the solution energies, are unchecked. A search with twice the effort, from another seed, found a lower form, by over 0.05 eV a cell, in 3 of 35 of the dopants' depths that keep their phase. The largest gain was 1.05 eV a cell, or 70% of their mean solution energy."], "members": [{"member": "2 La for Hf and 1 O vacancy", "r²SCAN+rVV10": -1.824, "r²SCAN": -1.791, "PBEsol": -1.687, "LDA": -1.757, "one-shot HSE06": -1.778}, {"member": "2 Y for Hf and 1 O vacancy", "note": "Its record lists doubts. With the dopants in the second layer, the O vacancy has ended at or partly at the top face, so the values there include its own segregation.", "r²SCAN+rVV10": -1.234, "r²SCAN": -1.154, "PBEsol": -1.095, "LDA": -1.175, "one-shot HSE06": -1.1}, {"member": "1 Si for Hf", "r²SCAN+rVV10": -1.315, "r²SCAN": -1.261, "PBEsol": -1.232, "LDA": -1.296, "one-shot HSE06": -1.339}], "agreement": {"margin": 0.03, "all methods": {"on_each_member's_sign": {"agree": 3, "disagree": 0}, "on_each_pair's_order": {"agree": 3, "disagree": 0}}, "r²SCAN against r²SCAN+rVV10": {"on_each_member's_sign": {"agree": 3, "disagree": 0}, "on_each_pair's_order": {"agree": 3, "disagree": 0}, "mean_difference": 0.0557, "mean_absolute_difference_as_percent_of_the_mean_size": 3.8, "mean_absolute_difference_in_changes_between_members_as_percent_of_their_mean_size": 8.0}, "PBEsol against r²SCAN+rVV10": {"on_each_member's_sign": {"agree": 3, "disagree": 0}, "on_each_pair's_order": {"agree": 3, "disagree": 0}, "mean_difference": 0.12, "mean_absolute_difference_as_percent_of_the_mean_size": 8.2, "mean_absolute_difference_in_changes_between_members_as_percent_of_their_mean_size": 9.5}, "LDA against r²SCAN+rVV10": {"on_each_member's_sign": {"agree": 3, "disagree": 0}, "on_each_pair's_order": {"agree": 3, "disagree": 0}, "mean_difference": 0.0483, "mean_absolute_difference_as_percent_of_the_mean_size": 3.3, "mean_absolute_difference_in_changes_between_members_as_percent_of_their_mean_size": 8.1}, "one-shot HSE06 against r²SCAN+rVV10": {"on_each_member's_sign": {"agree": 3, "disagree": 0}, "on_each_pair's_order": {"agree": 3, "disagree": 0}, "mean_difference": 0.052, "mean_absolute_difference_as_percent_of_the_mean_size": 4.7, "mean_absolute_difference_in_changes_between_members_as_percent_of_their_mean_size": 26.8}}}, {"quantity": "the segregation energy from the middle to the second layer, in eV for each atom of the first-named dopant", "methods_and_checks": ["Single points, in VASP unless another code is named, on r²SCAN+rVV10 structures that the learned potential PET-MAD searched, at 0 K with static nuclei. One-shot HSE06 is HSE06's energy and levels on r²SCAN+rVV10's orbitals, without self-consistency. Each member is in the lowest form that was found to keep its phase and its dopants' depth, and their sites in those needn't be alike. r²SCAN+rVV10's segregation energies, against 4 estimated from annealed surfaces (Y in ZrO2 and Al2O3, Ca in MgO and Mg in Al2O3): 143% off on average (our mark is 50%), and 3 are too large in size; 4 of 4 have the right sign. This missed our marks. Their trends across dopants, and the solution energies, are unchecked. A search with twice the effort, from another seed, found a lower form, by over 0.05 eV a cell, in 3 of 35 of the dopants' depths that keep their phase. The largest gain was 1.05 eV a cell, or 70% of their mean solution energy."], "members": [{"member": "2 La for Hf and 1 O vacancy", "r²SCAN+rVV10": -0.098, "r²SCAN": -0.111, "PBEsol": -0.157, "LDA": -0.201, "one-shot HSE06": -0.159}, {"member": "2 Y for Hf and 1 O vacancy", "note": "Its record lists doubts. With the dopants in the second layer, the O vacancy has ended at or partly at the top face, so the values there include its own segregation.", "r²SCAN+rVV10": -0.344, "r²SCAN": -0.288, "PBEsol": -0.272, "LDA": -0.338, "one-shot HSE06": -0.268}, {"member": "1 Si for Hf", "r²SCAN+rVV10": -0.049, "r²SCAN": -0.017, "PBEsol": -0.021, "LDA": -0.05, "one-shot HSE06": 0.013}], "agreement": {"margin": 0.03, "all methods": {"on_each_member's_sign": {"agree": 2, "disagree": 0, "too_close_to_tell": 1}, "on_each_pair's_order": {"agree": 3, "disagree": 0}}, "r²SCAN against r²SCAN+rVV10": {"on_each_member's_sign": {"agree": 2, "disagree": 0, "too_close_to_tell": 1}, "on_each_pair's_order": {"agree": 3, "disagree": 0}, "mean_difference": 0.025, "mean_absolute_difference_as_percent_of_the_mean_size": 20.6, "mean_absolute_difference_in_changes_between_members_as_percent_of_their_mean_size": 23.4}, "PBEsol against r²SCAN+rVV10": {"on_each_member's_sign": {"agree": 2, "disagree": 0, "too_close_to_tell": 1}, "on_each_pair's_order": {"agree": 3, "disagree": 0}, "mean_difference": 0.0137, "mean_absolute_difference_as_percent_of_the_mean_size": 32.4, "mean_absolute_difference_in_changes_between_members_as_percent_of_their_mean_size": 44.4}, "LDA against r²SCAN+rVV10": {"on_each_member's_sign": {"agree": 3, "disagree": 0}, "on_each_pair's_order": {"agree": 3, "disagree": 0}, "mean_difference": -0.0327, "mean_absolute_difference_as_percent_of_the_mean_size": 22.4, "mean_absolute_difference_in_changes_between_members_as_percent_of_their_mean_size": 36.9}, "one-shot HSE06 against r²SCAN+rVV10": {"on_each_member's_sign": {"agree": 2, "disagree": 0, "too_close_to_tell": 1}, "on_each_pair's_order": {"agree": 3, "disagree": 0}, "mean_difference": 0.0257, "mean_absolute_difference_as_percent_of_the_mean_size": 40.5, "mean_absolute_difference_in_changes_between_members_as_percent_of_their_mean_size": 46.4}}}, {"quantity": "the segregation energy from the second to the top layer, in eV for each atom of the first-named dopant", "methods_and_checks": ["Single points, in VASP unless another code is named, on r²SCAN+rVV10 structures that the learned potential PET-MAD searched, at 0 K with static nuclei. One-shot HSE06 is HSE06's energy and levels on r²SCAN+rVV10's orbitals, without self-consistency. Each member is in the lowest form that was found to keep its phase and its dopants' depth, and their sites in those needn't be alike. r²SCAN+rVV10's segregation energies, against 4 estimated from annealed surfaces (Y in ZrO2 and Al2O3, Ca in MgO and Mg in Al2O3): 143% off on average (our mark is 50%), and 3 are too large in size; 4 of 4 have the right sign. This missed our marks. Their trends across dopants, and the solution energies, are unchecked. A search with twice the effort, from another seed, found a lower form, by over 0.05 eV a cell, in 3 of 35 of the dopants' depths that keep their phase. The largest gain was 1.05 eV a cell, or 70% of their mean solution energy."], "members": [{"member": "2 La for Hf and 1 O vacancy", "r²SCAN+rVV10": -1.726, "r²SCAN": -1.68, "PBEsol": -1.53, "LDA": -1.556, "one-shot HSE06": -1.619}, {"member": "2 Y for Hf and 1 O vacancy", "note": "Its record lists doubts. With the dopants in the second layer, the O vacancy has ended at or partly at the top face, so the values there include its own segregation.", "r²SCAN+rVV10": -0.89, "r²SCAN": -0.865, "PBEsol": -0.823, "LDA": -0.837, "one-shot HSE06": -0.832}, {"member": "1 Si for Hf", "r²SCAN+rVV10": -1.266, "r²SCAN": -1.244, "PBEsol": -1.211, "LDA": -1.246, "one-shot HSE06": -1.352}], "agreement": {"margin": 0.03, "all methods": {"on_each_member's_sign": {"agree": 3, "disagree": 0}, "on_each_pair's_order": {"agree": 3, "disagree": 0}}, "r²SCAN against r²SCAN+rVV10": {"on_each_member's_sign": {"agree": 3, "disagree": 0}, "on_each_pair's_order": {"agree": 3, "disagree": 0}, "mean_difference": 0.031, "mean_absolute_difference_as_percent_of_the_mean_size": 2.4, "mean_absolute_difference_in_changes_between_members_as_percent_of_their_mean_size": 2.9}, "PBEsol against r²SCAN+rVV10": {"on_each_member's_sign": {"agree": 3, "disagree": 0}, "on_each_pair's_order": {"agree": 3, "disagree": 0}, "mean_difference": 0.106, "mean_absolute_difference_as_percent_of_the_mean_size": 8.2, "mean_absolute_difference_in_changes_between_members_as_percent_of_their_mean_size": 16.9}, "LDA against r²SCAN+rVV10": {"on_each_member's_sign": {"agree": 3, "disagree": 0}, "on_each_pair's_order": {"agree": 3, "disagree": 0}, "mean_difference": 0.081, "mean_absolute_difference_as_percent_of_the_mean_size": 6.3, "mean_absolute_difference_in_changes_between_members_as_percent_of_their_mean_size": 17.9}, "one-shot HSE06 against r²SCAN+rVV10": {"on_each_member's_sign": {"agree": 3, "disagree": 0}, "on_each_pair's_order": {"agree": 3, "disagree": 0}, "mean_difference": 0.0263, "mean_absolute_difference_as_percent_of_the_mean_size": 6.5, "mean_absolute_difference_in_changes_between_members_as_percent_of_their_mean_size": 23.1}}}, {"quantity": "the solution energy in the middle, against the dopants' and the host's own compounds, in eV for each atom of the first-named dopant", "methods_and_checks": ["Single points, in VASP unless another code is named, on r²SCAN+rVV10 structures that the learned potential PET-MAD searched, at 0 K with static nuclei. One-shot HSE06 is HSE06's energy and levels on r²SCAN+rVV10's orbitals, without self-consistency. Each member is in the lowest form that was found to keep its phase and its dopants' depth, and their sites in those needn't be alike. r²SCAN+rVV10's segregation energies, against 4 estimated from annealed surfaces (Y in ZrO2 and Al2O3, Ca in MgO and Mg in Al2O3): 143% off on average (our mark is 50%), and 3 are too large in size; 4 of 4 have the right sign. This missed our marks. Their trends across dopants, and the solution energies, are unchecked. A search with twice the effort, from another seed, found a lower form, by over 0.05 eV a cell, in 3 of 35 of the dopants' depths that keep their phase. The largest gain was 1.05 eV a cell, or 70% of their mean solution energy."], "members": [{"member": "2 La for Hf and 1 O vacancy", "r²SCAN+rVV10": 1.12, "r²SCAN": 1.123, "PBEsol": 0.979, "LDA": 0.92, "one-shot HSE06": 1.06}, {"member": "2 Y for Hf and 1 O vacancy", "note": "Its record lists doubts. With the dopants in the second layer, the O vacancy has ended at or partly at the top face, so the values there include its own segregation.", "r²SCAN+rVV10": 0.797, "r²SCAN": 0.771, "PBEsol": 0.697, "LDA": 0.687, "one-shot HSE06": 0.714}, {"member": "1 Si for Hf", "r²SCAN+rVV10": 2.214, "r²SCAN": 2.24, "PBEsol": 2.089, "LDA": 2.06, "one-shot HSE06": 2.301}], "agreement": {"margin": 0.03, "all methods": {"on_each_member's_sign": {"agree": 3, "disagree": 0}, "on_each_pair's_order": {"agree": 3, "disagree": 0}}, "r²SCAN against r²SCAN+rVV10": {"on_each_member's_sign": {"agree": 3, "disagree": 0}, "on_each_pair's_order": {"agree": 3, "disagree": 0}, "mean_difference": 0.001, "mean_absolute_difference_as_percent_of_the_mean_size": 1.3, "mean_absolute_difference_in_changes_between_members_as_percent_of_their_mean_size": 3.7}, "PBEsol against r²SCAN+rVV10": {"on_each_member's_sign": {"agree": 3, "disagree": 0}, "on_each_pair's_order": {"agree": 3, "disagree": 0}, "mean_difference": -0.122, "mean_absolute_difference_as_percent_of_the_mean_size": 8.9, "mean_absolute_difference_in_changes_between_members_as_percent_of_their_mean_size": 2.9}, "LDA against r²SCAN+rVV10": {"on_each_member's_sign": {"agree": 3, "disagree": 0}, "on_each_pair's_order": {"agree": 3, "disagree": 0}, "mean_difference": -0.155, "mean_absolute_difference_as_percent_of_the_mean_size": 11.2, "mean_absolute_difference_in_changes_between_members_as_percent_of_their_mean_size": 6.4}, "one-shot HSE06 against r²SCAN+rVV10": {"on_each_member's_sign": {"agree": 3, "disagree": 0}, "on_each_pair's_order": {"agree": 3, "disagree": 0}, "mean_difference": -0.0187, "mean_absolute_difference_as_percent_of_the_mean_size": 5.6, "mean_absolute_difference_in_changes_between_members_as_percent_of_their_mean_size": 12.0}}}, {"quantity": "the solution energy in the top layer, against the dopants' and the host's own compounds, in eV for each atom of the first-named dopant", "methods_and_checks": ["Single points, in VASP unless another code is named, on r²SCAN+rVV10 structures that the learned potential PET-MAD searched, at 0 K with static nuclei. One-shot HSE06 is HSE06's energy and levels on r²SCAN+rVV10's orbitals, without self-consistency. Each member is in the lowest form that was found to keep its phase and its dopants' depth, and their sites in those needn't be alike. r²SCAN+rVV10's segregation energies, against 4 estimated from annealed surfaces (Y in ZrO2 and Al2O3, Ca in MgO and Mg in Al2O3): 143% off on average (our mark is 50%), and 3 are too large in size; 4 of 4 have the right sign. This missed our marks. Their trends across dopants, and the solution energies, are unchecked. A search with twice the effort, from another seed, found a lower form, by over 0.05 eV a cell, in 3 of 35 of the dopants' depths that keep their phase. The largest gain was 1.05 eV a cell, or 70% of their mean solution energy."], "members": [{"member": "2 La for Hf and 1 O vacancy", "r²SCAN+rVV10": -0.704, "r²SCAN": -0.668, "PBEsol": -0.708, "LDA": -0.837, "one-shot HSE06": -0.717}, {"member": "2 Y for Hf and 1 O vacancy", "note": "Its record lists doubts. With the dopants in the second layer, the O vacancy has ended at or partly at the top face, so the values there include its own segregation.", "r²SCAN+rVV10": -0.437, "r²SCAN": -0.383, "PBEsol": -0.398, "LDA": -0.488, "one-shot HSE06": -0.386}, {"member": "1 Si for Hf", "r²SCAN+rVV10": 0.899, "r²SCAN": 0.979, "PBEsol": 0.857, "LDA": 0.764, "one-shot HSE06": 0.962}], "agreement": {"margin": 0.03, "all methods": {"on_each_member's_sign": {"agree": 3, "disagree": 0}, "on_each_pair's_order": {"agree": 3, "disagree": 0}}, "r²SCAN against r²SCAN+rVV10": {"on_each_member's_sign": {"agree": 3, "disagree": 0}, "on_each_pair's_order": {"agree": 3, "disagree": 0}, "mean_difference": 0.0567, "mean_absolute_difference_as_percent_of_the_mean_size": 8.3, "mean_absolute_difference_in_changes_between_members_as_percent_of_their_mean_size": 2.7}, "PBEsol against r²SCAN+rVV10": {"on_each_member's_sign": {"agree": 3, "disagree": 0}, "on_each_pair's_order": {"agree": 3, "disagree": 0}, "mean_difference": -0.00233, "mean_absolute_difference_as_percent_of_the_mean_size": 4.2, "mean_absolute_difference_in_changes_between_members_as_percent_of_their_mean_size": 5.1}, "LDA against r²SCAN+rVV10": {"on_each_member's_sign": {"agree": 3, "disagree": 0}, "on_each_pair's_order": {"agree": 3, "disagree": 0}, "mean_difference": -0.106, "mean_absolute_difference_as_percent_of_the_mean_size": 15.6, "mean_absolute_difference_in_changes_between_members_as_percent_of_their_mean_size": 5.2}, "one-shot HSE06 against r²SCAN+rVV10": {"on_each_member's_sign": {"agree": 3, "disagree": 0}, "on_each_pair's_order": {"agree": 3, "disagree": 0}, "mean_difference": 0.0337, "mean_absolute_difference_as_percent_of_the_mean_size": 6.2, "mean_absolute_difference_in_changes_between_members_as_percent_of_their_mean_size": 4.7}}}, {"quantity": "the change in the top's vacuum level over the bottom's, with the dopants in the top layer, in eV", "methods_and_checks": ["Single points, in VASP unless another code is named, on r²SCAN+rVV10 structures that the learned potential PET-MAD searched, at 0 K with static nuclei. One-shot HSE06 is HSE06's energy and levels on r²SCAN+rVV10's orbitals, without self-consistency. Each member is in the lowest form that was found to keep its phase and its dopants' depth, and their sites in those needn't be alike. It hasn't been checked against measurements. A search with twice the effort, from another seed, found a lower form, by over 0.05 eV a cell, in 3 of 35 of the dopants' depths that keep their phase. The largest gain was 1.05 eV a cell, or 70% of their mean solution energy. A doped film often has several nearly tied forms, and which is lowest can change the vacuum's step by 1 eV, or as much as its whole size."], "members": [{"member": "2 La for Hf and 1 O vacancy", "r²SCAN+rVV10": -0.82, "r²SCAN": -0.82, "PBEsol": -0.79, "LDA": -0.8}, {"member": "2 Y for Hf and 1 O vacancy", "note": "Its record lists doubts. With the dopants in the second layer, the O vacancy has ended at or partly at the top face, so the values there include its own segregation.", "r²SCAN+rVV10": -0.53, "r²SCAN": -0.53, "PBEsol": -0.51, "LDA": -0.51}, {"member": "1 Si for Hf", "r²SCAN+rVV10": 0.43, "r²SCAN": 0.44, "PBEsol": 0.41, "LDA": 0.4}], "agreement": {"margin": 0.05, "all methods": {"on_each_member's_sign": {"agree": 3, "disagree": 0}, "on_each_pair's_order": {"agree": 3, "disagree": 0}}, "r²SCAN against r²SCAN+rVV10": {"on_each_member's_sign": {"agree": 3, "disagree": 0}, "on_each_pair's_order": {"agree": 3, "disagree": 0}, "mean_difference": 0.00333, "mean_absolute_difference_as_percent_of_the_mean_size": 0.6, "mean_absolute_difference_in_changes_between_members_as_percent_of_their_mean_size": 0.8}, "PBEsol against r²SCAN+rVV10": {"on_each_member's_sign": {"agree": 3, "disagree": 0}, "on_each_pair's_order": {"agree": 3, "disagree": 0}, "mean_difference": 0.01, "mean_absolute_difference_as_percent_of_the_mean_size": 3.9, "mean_absolute_difference_in_changes_between_members_as_percent_of_their_mean_size": 4.0}, "LDA against r²SCAN+rVV10": {"on_each_member's_sign": {"agree": 3, "disagree": 0}, "on_each_pair's_order": {"agree": 3, "disagree": 0}, "mean_difference": 0.00333, "mean_absolute_difference_as_percent_of_the_mean_size": 3.9, "mean_absolute_difference_in_changes_between_members_as_percent_of_their_mean_size": 4.0}}}]}